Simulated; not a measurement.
{"formula": "SrMg6Ag2", "space_group": "P4/mmm", "property": "plasma frequency and Fermi velocity", "method": {"name": "r²SCAN", "program": "The DFT code and BoltzTraP2 26.3.1", "known_error": "In our tests on 28 metals, its plasma frequencies missed the measured ones by 13% in the median and were mostly too high, most of all in the magnets Fe and FeSn, at 1.7 and 2.6 times the measured."}, "notes": ["BoltzTraP2 interpolated the bands from 1560 irreducible k-points. The sums over the Fermi surface are at 300 K, without spin–orbit coupling. The plasma frequency is Drude's, unscreened. All electrons are taken to have one mean free path λ, which isn't calculated. Correlations that make electrons heavier are left out."], "values": {"plasma_frequency_eV": 6.2, "rms_fermi_velocity_1e5_m_per_s": 9.18, "resistivity_times_mean_free_path_1e-16_ohm_m2": 12.1, "lowest_plasma_frequency_eV": 5.05, "highest_plasma_frequency_eV": 6.71, "resistivity_times_mean_free_path_along_best_axis_1e-16_ohm_m2": 10.4, "resistivity_times_mean_free_path_along_worst_axis_1e-16_ohm_m2": 18.0}, "structure": {"cell": {"a": 4.517, "c": 10.534}, "sites": [["Sr", "1a", 0, 0, 0], ["Mg", "1b", 0, 0, 0.5], ["Mg", "1d", 0.5, 0.5, 0.5], ["Mg", "4i", 0, 0.5, 0.2883], ["Ag", "2h", 0.5, 0.5, 0.1316]], "relaxed_in": "r²SCAN", "starting_structure": "a calculated one from the Alexandria database"}, "ground_state": {"method": "r²SCAN", "program": "dft", "energy_above_hull_meV_per_atom": 36, "magnetic_order": "none"}, "notes_on_the_results": {"notes": ["The plasma frequency is 6.71 eV in the ab plane and 5.05 along c, with a root mean square of 6.20. On their own k-mesh, these sums have 0.42 states per eV and atom at the Fermi level.", "The resistivity times λ is 10.4 × 10⁻¹⁶ Ω m² in the ab plane and 18.0 along c, with a harmonic mean of 12.1."]}, "run_times": {"this_property": ["r²SCAN single point with band energies (9 atoms, 216 k-points, bands at 50 k-points): 12 s on 4 vCPUs (AMD EPYC).", "r²SCAN single point with band energies, 8 runs (9 atoms, 216 k-points): from 9 s (bands at 105 k-points) to 25 s (bands at 1,560 k-points) on 16 vCPUs (AMD EPYC), summing to 1.8 min.", "BoltzTraP2, band interpolation and Boltzmann transport, 5 runs (9 atoms, 8 bands): from 12 s (50 irreducible k-points) to 40 s (1,560 irreducible k-points) on 4 vCPUs (AMD EPYC), summing to 1.8 min.", "Together these used 37 vCPU-minutes."]}}